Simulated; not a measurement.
{"formula": "CaCeN2", "space_group": "I4_1/amd", "property": "Bader charges", "method": {"name": "r²SCAN, with Bader's analysis of the density", "program": "our DFT code", "known_error": "In our tests on over 100 crystals, our DFT code's and VASP's mean charges of an element differed by 0.01 e in the median, and by about 0.3 e at most, in perchlorates, where our DFT code's match a calculation with all the electrons."}, "notes": ["A Bader charge is not an oxidation state: in a salt it's usually smaller, and in an alloy it also counts how the atoms share the space.", "Our own script averages the atoms' charges, and gives any maximum of the density on a bond between two like atoms of a non-metal or metalloid to those atoms.", "The remaining notes are on the crystal's structure and ground state.", "The gap in r²SCAN is typically 20 to 30% too narrow, by our tests."], "values": {"mean_charges_e": {"Ca": 1.46, "Ce": 1.97, "N": -1.72}, "mean_basin_volumes_Å3": {"Ca": 12.4, "Ce": 17.0, "N": 16.6}}, "structure": {"origin_choice": 2, "cell": {"a": 4.967, "c": 10.132}, "sites": [["Ca", "4a", 0, 0.75, 0.125], ["Ce", "4b", 0, 0.25, 0.375], ["N", "8e", 0, 0.25, 0.1453]], "relaxed_in": "r²SCAN", "starting_structure": "a calculated one from the Alexandria database"}, "ground_state": {"method": "r²SCAN", "program": "our DFT code", "energy_above_hull_meV_per_atom": 0, "magnetic_order": "none"}, "run_times": {"this_property": ["Our DFT code, r²SCAN single point with Bader charges (8 atoms, 288 k-points): 24 s on 4 vCPUs (Intel Xeon)."]}}